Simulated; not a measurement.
{"formula": "N2H9InP2O8", "space_group": "Fdd2", "property": "Bader charges", "method": {"name": "r²SCAN, with Bader's analysis of the density", "program": "our DFT code", "known_error": "In our tests on over 100 crystals, our DFT code's and VASP's mean charges of an element differed by 0.01 e in the median, and by about 0.3 e at most, in perchlorates, where our DFT code's match a calculation with all the electrons."}, "notes": ["Sites are numbered by element in the order of the structure's list, and are given only where an element's atoms differ by 0.05 e or more.", "A Bader charge is not an oxidation state: in a salt it's usually smaller, and in an alloy it also counts how the atoms share the space.", "Our own script averages the atoms' charges, and gives any maximum of the density on a bond between two like atoms of a non-metal or metalloid to those atoms.", "The remaining notes are on the crystal's structure and ground state.", "The gap in r²SCAN is typically 20 to 30% too narrow, by our tests."], "structure": {"cell": {"a": 9.055, "b": 17.661, "c": 9.842}, "sites": [["N", "16b", 0.0759, 0.101, 0], ["H", "8a", 0, 0, 0.7196], ["H", "16b", 0.0232, 0.3742, 0.5242], ["H", "16b", 0.0739, 0.0763, 0.905], ["H", "16b", 0.1606, 0.1395, -0.0059], ["H", "16b", 0.1474, 0.3107, 0.3232], ["In", "8a", 0, 0, 0.3567], ["P", "16b", 0.0339, 0.2988, 0.8758], ["O", "16b", 0.019, 0.1218, 0.3393], ["O", "16b", 0.0775, 0.2521, 0.751], ["O", "16b", 0.0807, 0.0537, 0.7248], ["O", "16b", 0.0905, 0.247, 0.4444]], "relaxed_in": "r²SCAN", "starting_structure": "a measured one from the Crystallography Open Database"}, "values": {"mean_charges_e": {"N": -1.21, "H": 0.52, "In": 2.15, "P": 3.88, "O": -1.53}, "charges_of_unlike_sites_e": {"H1": 0.65, "H2": 0.5, "H3": 0.5, "H4": 0.5, "H5": 0.53}, "mean_basin_volumes_Å3": {"N": 15.6, "H": 2.2, "In": 11.3, "P": 2.8, "O": 16.0}}, "ground_state": {"method": "r²SCAN", "program": "our DFT code", "energy_above_hull_meV_per_atom": 0, "magnetic_order": "none"}, "run_times": {"this_property": ["Our DFT code, r²SCAN single point with Bader charges (44 atoms, 135 k-points): 25 s on 16 vCPUs (AMD EPYC)."]}}